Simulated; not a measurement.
{"formula": "CsAsSe3", "space_group": "P2_1", "property": "refractive index and optical absorption", "method": {"name": "r²SCAN+rVV10 by independent particles, moved to HSE06's gap, without excitons, local fields, phonons or spin–orbit coupling", "program": "dft", "known_error": "In our tests on 54 crystals with direct gaps over 1.2 eV, it missed the refractive index measured below the gap by 3% on average, while Abbe numbers were about a quarter too high, and absorption near the edge was often only half the measured."}, "notes": ["The onsets share the error of HSE06's gap. In our tests on 150 semiconductors to which it gave 1 to 4 eV, HSE06 missed the measured gap by 0.3 eV on average, and was up to about 1 eV too narrow in ionic ones.", "Coordinates of k are in the reciprocal axes of the conventional cell.", "The remaining notes are on the crystal's structure and ground state.", "The gap in r²SCAN+rVV10 is typically 20 to 30% too narrow, by our tests."], "caution": "Some of these results are doubtful; see the notes after them.", "structure": {"cell": {"a": 5.015, "b": 7.871, "c": 8.548, "beta": 99.9}, "sites": [["Cs", "2a", 0.0625, 0, 0.1862], ["As", "2a", 0.2824, 0.0488, 0.7573], ["Se", "2a", 0.0885, 0.4015, 0.4182], ["Se", "2a", 0.4157, 0.6139, 0.4408], ["Se", "2a", 0.486, 0.8292, 0.905]], "relaxed_in": "r²SCAN+rVV10", "starting_structure": "a calculated one from the Alexandria database"}, "values": {"refractive_index_at_long_wavelengths": 2.49, "electronic_permittivity": 6.19, "refractive_index_at_589_nm": 3.03, "refractive_index_at_589_nm_by_polarisation": {"along b": 2.67, "at 29° from c": 2.91, "at 39° from a": 3.46}, "birefringence_at_long_wavelengths": 0.33, "birefringence_at_589_nm": 0.788, "abbe_number": null, "onset_of_direct_absorption_at_1_per_μm_eV": 2.09, "onset_above_band_gap_eV": 0.02, "onset_of_direct_absorption_at_10_per_μm_eV": 2.39, "direct_absorption_at_589_nm_per_μm": 1.3, "efficiency_of_an_ideal_solar_cell_0.5_μm_thick_by_direct_absorption_percent": 20.4}, "ground_state": {"method": "r²SCAN+rVV10", "program": "dft", "energy_above_hull_meV_per_atom": 0, "magnetic_order": "none"}, "notes_on_the_results": {"notes": ["Every transition is moved up by 0.49 eV, which makes the least direct gap 2.08 eV, as in HSE06. That is also its band gap.", "The transition across r²SCAN+rVV10's least direct gap, at a point near k = (0.32, 0, −0.56), is weak: its Kane energy 2|p|²/m is 0.81 eV, as a mean over polarisations. The first transition at that point whose mean Kane energy is 1 eV or more lies 1.94 eV higher.", "Some polarisation reaches 1 per μm at 2.08 eV, and at 2.34 eV all of them do, a spread of 0.25 eV. The first polarisation lies at 29° from c and the last at 27° from a, 83° apart.", "Up to 9 eV, the mean ε₂, smoothed by 0.1 eV, has peaks of 5.7 at 3.8 eV, 5.1 at 4.6 eV and 7.5 at 7.2 eV.", "Light of 589 nm lies above the direct gap, so the index there is the real part of a complex one, which we haven't tested and which can change fast with the wavelength. The mean index rises by 0.3901 from 656 to 486 nm, for an Abbe number of 5.2, which doesn't count, since the crystal absorbs at or near those wavelengths.", "Sunlight (AM1.5G) offers 12.9 mA/cm² above the band gap of 2.08 eV, of which a film 500 nm thick on a mirror, with no reflection at its front, absorbs 12.4. With only the radiative loss of a perfect absorber with that gap, a film's efficiency would be 20.4%.", "Spin–orbit coupling, which is left out, narrows the band gap by 0.08 eV, and may move the onsets by as much."]}, "run_times": {"this_property": ["HSE06 single point with band energies (10 atoms, 36 k-points, bands at 9 k-points): 18 s on 16 vCPUs (AMD EPYC).", "r²SCAN+rVV10 single point with independent-particle optics (10 atoms, 54 k-points, 130 bands, k·p interpolation between the k-points): 1.8 min on 4 vCPUs (Intel Xeon).", "r²SCAN+rVV10 single point with independent-particle optics (10 atoms, 54 k-points, 1 k-point for the optics, 21 empty bands): 79 s on 4 vCPUs (Intel Xeon).", "Together these used 17 vCPU-minutes."]}}